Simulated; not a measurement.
{"formula": "Ba2PdPaO6", "space_group": "P4/mmm", "property": "relaxed structure and formation energy", "method": {"name": "r²SCAN", "program": "dft", "known_error": "On compounds of Pa to Cm in our tests, with or without rVV10, it missed over 50 measured formation enthalpies by 0.07 to 0.08 eV per atom and 147 volumes by 2.2% on average. Its competing phases and elements may have used any of our builds. Put on one zero, their energies agreed within 0.13 meV per atom in nine of ten, but about one magnetic run in fifty ended in another state."}, "notes": ["A learned potential took the relaxation's first steps, and DFT finished it. No distortion of lower symmetry was looked for, except any that an order of spins or orbitals brings, so the crystal may be unstable against one.", "The values with spin–orbit coupling rest on a further run, with no atom moved. All the others leave it out. With Pa to Cm we haven't tested the coupling's effect on the formation energy against measurement, and it can differ much between functionals and between programs.", "The hull is built from a list of measured and predicted phases of these elements, in the same method. Most of those were relaxed by a learned potential and then loosely by DFT, which in a few left the potential's cell as it was.", "In our tests the cohesive energies of 22 transition metals missed by 0.4 eV per atom on average, and a compound carries its elements' errors in proportion.", "In our tests the cohesive energies of Th to Cm missed by up to 1 eV per atom.", "The states at the Fermi level are averaged over about 0.1 eV.", "A label such as O1 counts that element's sites, in the structure's order.", "The formation energy is relative to bcc Ba, fcc Pd (ferromagnetic in r²SCAN, unlike the real metal; the moments lower that metal by about 10 meV per Pd atom), tetragonal Pa and O₂ molecules.", "Our list of phases has no other structure of this formula, so none was compared.", "Few compounds of Pa have been made, so a missing competing phase is likelier than usual.", "Protactinium has no stable isotope, so this crystal is radioactive."], "structure": {"cell": {"a": 4.321, "c": 8.334}, "sites": [["Ba", "2g", 0, 0, 0.2087], ["Pd", "1c", 0.5, 0.5, 0], ["Pa", "1d", 0.5, 0.5, 0.5], ["O", "2e", 0, 0.5, 0.5], ["O", "2f", 0, 0.5, 0], ["O", "2h", 0.5, 0.5, 0.2447]], "relaxed_in": "r²SCAN", "before_relaxation": {"source": "a calculated one from the Alexandria database", "space_group": "P4/mmm", "cell": {"a": 4.361, "c": 8.428}, "sites": [["Ba", "2g", 0, 0, 0.2097], ["Pd", "1c", 0.5, 0.5, 0], ["Pa", "1d", 0.5, 0.5, 0.5], ["O", "2e", 0, 0.5, 0.5], ["O", "2f", 0, 0.5, 0], ["O", "2h", 0.5, 0.5, 0.2467]]}}, "values": {"formation_energy_eV_per_atom": -2.78, "energy_above_hull_meV_per_atom": 38, "cohesive_energy_eV_per_atom": 5.94, "band_gap_eV": 0.0, "states_at_fermi_level_per_eV_per_atom": 0.08, "unenhanced_sommerfeld_coefficient_mJ_per_K2_per_mol_of_atoms": 0.18, "density_g_per_cm3": 7.56, "volume_Å3_per_atom": 15.56, "magnetic_order": "none", "formation_energy_with_spin_orbit_eV_per_atom": -2.794, "band_gap_with_spin_orbit_eV": 0.0, "states_at_fermi_level_with_spin_orbit_per_eV_per_atom": 0.08, "dimensions_of_bonding": 3, "is_polar": false, "nearest_neighbours_Å": {"Pd–O": 2.04, "Pa–O": 2.13, "Ba–O": 2.77}, "neighbours": {"Ba": "12 O (4 at 2.77, 4 at 3.07 and 4 at 3.25 Å) [BaO₁₂ cuboctahedron]", "Pd": "6 O (2 at 2.04 and 4 at 2.16 Å) [PdO₆ octahedron]", "Pa": "6 O (2 at 2.13 and 4 at 2.16 Å) [PaO₆ octahedron]", "O1": "2 Pa at 2.16 Å (180° apart) and 4 Ba at 3.25 Å", "O2": "2 Pd at 2.16 Å (180° apart) and 4 Ba at 2.77 Å", "O3": "1 Pd at 2.04 Å, 1 Pa at 2.13 Å and 4 Ba at 3.07 Å"}, "shortest_distances_of_other_pairs_Å": {"Ba–Ba": 3.48, "Ba–Pd": 3.52, "Ba–Pa": 3.9}, "lowest_mixture_of_other_formulas": [{"formula": "Ba2Pa2O7", "space_group": "Imma", "share_of_atoms": 0.55, "formation_energy_eV_per_atom": -3.695, "structure_is_by_analogy": true}, {"formula": "Ba4Pd3O9", "space_group": "P1", "share_of_atoms": 0.4, "formation_energy_eV_per_atom": -1.891, "structure_is_by_analogy": true}, {"formula": "PdO", "space_group": "P4_2/mmc", "share_of_atoms": 0.05, "formation_energy_eV_per_atom": -0.586, "structure_is_from": "the Materials Project"}], "energy_above_that_mixture_meV_per_atom": 38}, "notes_on_the_results": {"notes": ["Through its 12 O, Ba shares faces with 6 Ba, 4 Pd and 4 Pa, and corners with 12 Ba. Through its 6 O, Pd shares faces with 8 Ba, and corners with 4 Pd (Pd–O–Pd 180°) and 2 Pa. Through its 6 O, Pa shares faces with 8 Ba, and corners with 2 Pd and 4 Pa (Pa–O–Pa 180°).", "No lower state came from starting with parallel or opposed spins. The first, coarse run had moments, which died in the relaxation."]}, "run_times": {"relaxation_and_ground_state": ["The learned potential PET-MAD, first guess at the structure, which DFT may not use (10 atoms): 14 s on 4 vCPUs (Intel Xeon).", "r²SCAN single point, 11 runs: from 10 s (10 atoms, 128 k-points, light settings) to 55 s (20 atoms, 64 k-points, spin-polarised, light settings) on 4 vCPUs (Intel Xeon), summing to 5.0 min.", "r²SCAN relaxation, 2 runs (10 atoms, 216 k-points, spin-polarised, 6 steps): 17 to 23 s each on 16 vCPUs (Intel Xeon).", "r²SCAN single point with band energies (10 atoms, 294 k-points, bands at 148 k-points): 12 s on 16 vCPUs (Intel Xeon).", "r²SCAN single point with density of states (10 atoms, 128 k-points, 1,024-point k-mesh for the density of states): 38 s on 4 vCPUs (Intel Xeon).", "r²SCAN+SOC single point with density of states (10 atoms, 128 k-points, 1,024-point k-mesh for the density of states): 22 s on 16 vCPUs (Intel Xeon).", "Together these used 43 vCPU-minutes."]}}